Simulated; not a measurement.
{"material": "amorphous Zn₆₅In₃₀Ga₅ oxide", "family": "amorphous oxide semiconductors", "design": {"base": "Zn", "second": "Ga", "second_percent": 5, "third": "In", "third_percent": 30, "fourth": null, "fourth_percent": 0}, "nominal_atomic_percent": {"Ga": 2.3, "In": 13.79, "O": 54.02, "Zn": 29.89}, "method": "One cell of this glass, which learned potentials quenched from the melt and DFT then relaxed. One cell's values scatter about the glass's. Springs kept the hot anions from pairing. So fast a quench leaves more disorder than a real glass has, and the composition may really crystallise or unmix. VASP then calculated the cells in r²SCAN+rVV10 at one k-point, without spin. A cell counts as relaxed if no force is over 0.15 eV/Å. A learned potential proposes how the ions follow a strain or a field, and directions in which it slides are pinned. That can leave one cell's modulus a fifth too high. The moduli are Voigt's averages, an upper bound. Neighbours are counted within 1.32 times the cation's usual distance to its three nearest anions, and their means are over the cations. The mean bond length averages each kind of bond's median. The formation energy is from the elements' crystals and molecules, whose runs had their own cutoff and k-meshes, with no correction. The electrons' responses are plain r²SCAN's. ε∞ is from our DFT code, by perturbation theory on a 3×3×3 mesh, with the cells as VASP had relaxed them. The ions' part of κ is VASP's, with Born charges from a finite field at one k-point. The spectrum is VASP's, of independent electrons on a 3×3×3 mesh, with the empty bands raised by HSE06's shift. Tauc's line is fitted where α is 30,000 to 200,000 per cm, and no gap is given where it ends well below the cells' lowest transitions. The index is at 633 nm, from our DFT code's ε∞, with that spectrum's dispersion.", "check_against_measurements": {"summary": "Against measurements on dense films and bulk glasses of oxides and oxynitrides, this method's mean error, and its root-mean-square error in a change, were: density 1% low and 5% (45 cases); Young's modulus 18% low and 21% (29 cases); index 1% high and 3% (34 cases); dielectric constant κ 3% low and 37% (76 cases); Tauc gap 13% low and 23% (31 cases, and 1 with no value). Over amorphous materials of all sorts, they were 1% high and 2% for 50 bond lengths, and 1% high and 13% for 53 coordination numbers. No formation energy or thermal conductivity was compared. Those cases had ε∞ from VASP's finite field at one k-point, so the index and κ with our DFT code's ε∞ haven't been compared with measurements.", "properties": {"density": {"bar": "met", "least_change_taken_as_resolved": "12%"}, "Young's modulus": {"bar": "missed, with an error in a change of 21% (23% among films), against a bar of 11% and 64% for predicting no change", "least_change_taken_as_resolved": "26%"}, "refractive index": {"bar": "missed, with an error in a change of 4.1% among films, against a bar of 3.5% and 19% for predicting no change", "least_change_taken_as_resolved": "7%"}, "dielectric constant κ": {"bar": "missed, with an error in a change of 37% (45% among films), against a bar of 15% and 90% for predicting no change", "least_change_taken_as_resolved": "57%"}, "mean bond length": {"bar": "missed, with an error in a change of 2.7% among films, against a bar of 2% and 22% for predicting no change", "least_change_taken_as_resolved": "4%"}, "mean coordination number": {"bar": "missed, with an error in a change of 13% (15% among films), against a bar of 10% and 69% for predicting no change", "least_change_taken_as_resolved": "17%"}}}, "atoms_in_the_cell": {"Ga": 3, "In": 13, "O": 53, "Zn": 29}, "density_g_per_cm3": 6.125, "youngs_modulus_gpa": 100.377, "mean_coordination": 4.667, "mean_bond_length_angstrom": 2.04, "formation_energy_ev_per_atom": -1.681, "static_dielectric_constant": 13.651, "refractive_index": 2.175, "bulk_modulus_gpa": 114.302, "shear_modulus_gpa": 37.077, "electronic_dielectric_constant": 4.398, "hse06_gap_between_levels_at_gamma_ev": 2.322, "failures": [], "structure_from_the_learned_potential": {"cubic_cell_side_angstrom": 10.671, "positions_angstrom": {"Ga": [[4.767, 2.729, 1.02], [10.558, 3.453, 1.165], [1.507, 2.02, 5.982]], "In": [[2.244, 4.051, 3.208], [9.301, 3.762, 4.243], [5.993, 3.246, 3.767], [7.03, 4.618, 6.619], [9.54, 4.657, 8.929], [3.506, 9.584, 5.947], [2.293, 5.363, 10.128], [7.143, 1.911, 9.378], [10.05, 0.021, 0.11], [2.766, 8.635, 10.262], [0.35, 0.841, 3.57], [6.272, 0.854, 5.985], [2.246, 1.136, 0.869]], "O": [[4.587, 8.156, 9.339], [6.457, 1.82, 2.273], [3.515, 7.975, 1.392], [4.74, 1.841, 4.895], [0.421, 1.973, 10.654], [0.928, 8.325, 3.845], [1.947, 0.468, 5.053], [9.608, 8.635, 0.597], [2.868, 6.068, 3.642], [8.155, 3.321, 8.234], [6.172, 3.449, 10.665], [3.299, 5.266, 8.162], [9.796, 2.461, 2.562], [5.604, 0.57, 9.841], [9.15, 4.561, 6.209], [9.454, 8.781, 6.081], [0.248, 4.769, 3.464], [8.209, 0.891, 0.242], [8.645, 7.733, 3.137], [9.222, 6.65, 8.501], [10.393, 2.06, 5.415], [4.568, 7.683, 6.191], [2.538, 10.597, 9.791], [5.194, 2.815, 7.877], [9.224, 4.338, 0.283], [9.231, 10.508, 3.215], [7.46, 2.615, 5.28], [7.096, 6.575, 0.315], [6.145, 5.691, 8.204], [1.508, 4.329, 1.112], [0.878, 10.365, 1.681], [6.619, 9.644, 4.956], [3.37, 2.646, 10.255], [1.913, 1.583, 7.716], [4.741, 10.663, 7.227], [10.29, 9.832, 8.865], [7.831, 0.775, 7.473], [1.98, 9.002, 7.159], [5.556, 6.876, 3.277], [2.34, 3.648, 5.633], [6.247, 9.059, 1.494], [0.668, 6.49, 6.101], [0.871, 4.382, 8.665], [7.599, 4.542, 3.02], [4.357, 3.875, 2.462], [7.149, 8.643, 8.081], [7.506, 6.58, 5.693], [1.987, 2.017, 2.874], [4.158, 1.01, 1.665], [3.877, 9.591, 3.892], [5.316, 4.604, 5.346], [1.372, 7.212, 9.897], [4.262, 5.618, 0.143]], "Zn": [[8.91, 2.255, 6.683], [7.91, 8.049, 1.337], [10.301, 8.76, 2.446], [10.291, 7.88, 9.577], [9.367, 6.624, 6.423], [4.233, 5.934, 2.087], [4.459, 6.286, 4.837], [7.405, 6.363, 3.736], [3.581, 0.915, 3.625], [8.477, 9.214, 4.462], [4.069, 1.356, 8.734], [8.749, 9.722, 7.635], [2.619, 8.398, 2.97], [4.172, 3.288, 6.301], [5.314, 7.483, 0.414], [5.612, 8.864, 3.333], [5.031, 4.382, 9.23], [1.738, 5.173, 6.979], [7.34, 6.956, 9.076], [5.653, 9.671, 8.723], [1.338, 10.453, 8.2], [6.513, 8.12, 6.274], [4.433, 6.793, 7.922], [1.574, 2.695, 9.23], [0.869, 6.389, 4.161], [5.914, 0.205, 1.097], [0.672, 8.51, 5.898], [8.254, 1.272, 2.208], [7.437, 4.711, 0.996]]}}, "structure_relaxed_by_dft": {"cubic_cell_side_angstrom": 10.642, "positions_angstrom": {"Ga": [[4.759, 2.715, 1.018], [10.533, 3.476, 1.201], [1.516, 2.006, 5.953]], "In": [[2.245, 4.039, 3.219], [9.27, 3.732, 4.243], [5.961, 3.243, 3.771], [7.018, 4.595, 6.615], [9.513, 4.662, 8.934], [3.499, 9.559, 5.929], [2.302, 5.329, 10.082], [7.108, 1.903, 9.333], [10.009, 0.02, 0.112], [2.744, 8.62, 10.226], [0.346, 0.806, 3.559], [6.25, 0.87, 5.982], [2.233, 1.148, 0.862]], "O": [[4.565, 8.133, 9.313], [6.415, 1.821, 2.277], [3.5, 7.937, 1.375], [4.708, 1.844, 4.896], [0.396, 1.973, 10.64], [0.929, 8.322, 3.833], [1.931, 0.427, 5.047], [9.579, 8.603, 0.571], [2.854, 6.056, 3.636], [8.145, 3.32, 8.234], [6.17, 3.429, 10.637], [3.3, 5.218, 8.103], [9.77, 2.436, 2.566], [5.565, 0.581, 9.811], [9.144, 4.546, 6.195], [9.437, 8.758, 6.068], [0.23, 4.745, 3.428], [8.168, 0.884, 0.229], [8.646, 7.689, 3.138], [9.193, 6.64, 8.458], [10.364, 2.038, 5.409], [4.547, 7.667, 6.173], [2.53, 10.582, 9.761], [5.241, 2.799, 7.841], [9.206, 4.373, 0.313], [9.195, 10.469, 3.179], [7.442, 2.61, 5.272], [7.07, 6.551, 0.326], [6.137, 5.673, 8.183], [1.534, 4.32, 1.114], [0.89, 10.319, 1.664], [6.608, 9.633, 4.956], [3.357, 2.662, 10.215], [1.958, 1.59, 7.69], [4.719, 0.002, 7.208], [10.27, 9.826, 8.834], [7.802, 0.773, 7.465], [2.002, 8.953, 7.169], [5.537, 6.853, 3.253], [2.329, 3.643, 5.589], [6.245, 9.037, 1.492], [0.664, 6.476, 6.061], [0.866, 4.374, 8.633], [7.575, 4.515, 3.026], [4.334, 3.864, 2.462], [7.127, 8.624, 8.076], [7.473, 6.556, 5.681], [1.968, 2.007, 2.877], [4.135, 0.993, 1.652], [3.881, 9.571, 3.88], [5.301, 4.597, 5.343], [1.369, 7.173, 9.875], [4.261, 5.593, 0.124]], "Zn": [[8.905, 2.256, 6.698], [7.899, 8.012, 1.341], [10.283, 8.719, 2.416], [10.272, 7.856, 9.524], [9.339, 6.613, 6.383], [4.21, 5.914, 2.067], [4.441, 6.27, 4.824], [7.38, 6.339, 3.726], [3.576, 0.915, 3.608], [8.461, 9.184, 4.445], [4.033, 1.354, 8.694], [8.725, 9.695, 7.619], [2.622, 8.39, 2.957], [4.146, 3.31, 6.317], [5.299, 7.475, 0.422], [5.611, 8.842, 3.33], [5.03, 4.371, 9.216], [1.715, 5.152, 6.934], [7.319, 6.943, 9.065], [5.625, 9.649, 8.701], [1.341, 10.433, 8.16], [6.493, 8.101, 6.268], [4.424, 6.768, 7.901], [1.538, 2.678, 9.203], [0.839, 6.384, 4.112], [5.9, 0.2, 1.081], [0.686, 8.493, 5.892], [8.215, 1.281, 2.192], [7.402, 4.695, 1.009]]}}, "run_times": ["melt and quench on the learned potential PET-MAD-S 1.6, 6 runs (98 to 100 atoms): 4,355 to 5,673 s each on 4 vCPUs (Intel Xeon).", "r²SCAN response to a field in our DFT code, 4 runs (98 to 100 atoms): 26 to 36 s each on one H100."]}